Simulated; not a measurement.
{"formula": "Sr2SeBr2F", "space_group": "Ibam", "property": "magnetic ground state among collinear orders", "method": {"name": "r²SCAN+rVV10", "program": "dft", "known_error": "On oxides and halides that come out as metals without a U in our tests, it told rightly whether a magnet has a net moment or is an antiferromagnet in 25 of 44, and gave moments to 32 of 38 that have no magnetic order. Its competing phases and elements may have used any of our builds. Put on one zero, their energies agreed within 0.13 meV per atom in nine of ten, but about one magnetic run in fifty ended in another state."}, "notes": ["The moments are spins alone, and a site's is that within a sphere whose radius is about 0.4 of its atom's shortest bond.", "Without a U, r²SCAN+rVV10 can turn an insulating oxide or halide with moments into a metal.", "r²SCAN+rVV10 can give a metal moments that are too large, or that the real one lacks, and can choose the wrong order."], "caution": "Some of these results are doubtful; see the notes after them.", "structure": {"cell": {"a": 7.809, "b": 14.389, "c": 5.67}, "sites": [["Sr", "8j", 0.1875, 0.3968, 0], ["Se", "4a", 0, 0, 0.25], ["Br", "8j", 0.1689, 0.6902, 0], ["F", "4b", 0.5, 0, 0.25]], "relaxed_in": "r²SCAN+rVV10", "starting_structure": "a calculated one from the Alexandria database"}, "values": {"magnetic_order": "ferromagnetic", "kind_of_order_is_decided_in_this_method": false, "net_moment_μB_per_formula_unit": 0.1, "magnetisation_T": 0.007, "site_moments_μB": {"Se": 0.07}, "spin_polarisation_at_fermi_level_percent": -53, "list_of_orders": [{"order": "parallel spins", "energy_meV_per_magnetic_atom": 0}, {"order": "no moments", "energy_meV_per_magnetic_atom": 1.8}]}, "ground_state": {"method": "r²SCAN+rVV10", "program": "dft", "energy_above_hull_meV_per_atom": 70}, "notes_on_the_results": {"notes": ["By their coarse meshes of k-points, the list's energies can be several meV off.", "The polarisation is averaged over about 0.1 eV, and is negative since it favours the minority spin.", "The magnetic order is undecided, since no order with opposed spins was tried. The values are for parallel spins.", "This is the lowest state found from two collinear starts. The list's distances and energies, per Se, are from rougher runs with fewer k-points, on the structure relaxed from parallel spins. With the full k-points, and relaxed only where that promised a gain, the best other state lies 2.7 meV per Se higher."]}}